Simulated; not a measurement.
{"formula": "Fe2Ni", "space_group": "C2/m", "property": "magnetocrystalline anisotropy and orbital moments", "method": {"name": "r²SCAN with spin–orbit coupling, in the projected form, by second variation, summed by tetrahedra, without the spins' canting", "program": "dft", "known_error": "On 20 ferromagnetic metals in our tests, given their measured structures and orders, it had the measured easy direction for 16 and the anisotropy constant within a factor of two for 10, but another order can reverse its sign. r²SCAN has no unique form for spins that can tilt. On 60 random magnets with small cells, in the DFT code but with smearing, older PAW data and coarser k-meshes, the spin–orbit part in its multicollinear form, which we trust less, differed from the projected form's by a median of 21%, and had the other sign for 6."}, "notes": ["These values belong to the calculated collinear order, which may well not be the real one, and another order would have others.", "The anisotropy field is 2K/M, the magnetic hardness is √(K/μ₀M²), and the bound on the energy product is for a coercivity as large as that field.", "The anisotropy is for 0 K, and includes the dipolar energy. We haven't tested the orbital moments against measurements.", "An element's sites are numbered as they come in the structure.", "The remaining notes are on the crystal's structure and ground state.", "r²SCAN puts the magnetic metals Cr, Fe and Co too low in energy beside many of their compounds, so one that has been made can seem unstable, most of all where that element is among its competing phases.", "r²SCAN can give a metal moments that are too large, or that the real one lacks, and can choose the wrong order."], "caution": "The crystal's structure or ground state is in some doubt; see the notes after the results.", "values": {"anisotropy_constant_MJ_per_m3": 1.0, "anisotropy_energy_meV_per_magnetic_atom": 0.072, "easy_axis": "[0.46 0 1]", "hard_axis": "b", "direction_is_clear_of_the_k_point_error": true, "anisotropy_field_T": 1.2, "magnetic_hardness_parameter": 0.52, "bound_on_the_energy_product_kJ_per_m3": 930, "spin_magnetisation_T": 2.16, "orbital_moments_μB": {"spins along [0.46 0 1]": {"Fe1": 0.056, "Fe2": 0.045, "Fe3": 0.044, "Ni": 0.071}, "spins along [1 0 −0.84]": {"Fe1": 0.05, "Fe2": 0.055, "Fe3": 0.05, "Ni": 0.057}}}, "structure": {"cell": {"a": 8.916, "b": 2.885, "c": 5.646, "beta": 108.36}, "sites": [["Fe", "2a", 0, 0, 0], ["Fe", "2c", 0, 0, 0.5], ["Fe", "4i", 0.3322, 0, 0.1691], ["Ni", "4i", 0.3378, 0, 0.6717]], "relaxed_in": "r²SCAN", "starting_structure": "a calculated one from the Alexandria database"}, "ground_state": {"method": "r²SCAN", "program": "dft", "energy_above_hull_meV_per_atom": 47, "magnetic_order": "ferromagnetic"}, "notes_on_the_results": {"notes": ["Spin–orbit coupling is added to the collinear state by second variation. In r²SCAN the spin moments within atomic spheres are Fe1 2.94, Fe2 2.96, Fe3 2.85, Ni 0.90 μB. The magnetic atoms are taken to be those of Fe1, Fe2, Fe3 and Ni.", "The easiest direction is [0.46 0 1]. Spins along [1 0 −0.84] cost 0.072 meV per magnetic atom more, and along b, the hardest, 0.103. The barrier between the first two is K = 1.00 MJ/m³, to within about 0.04 from the k-points and how they are summed.", "In meV per magnetic atom, the energy along [1 0 −0.84] less that along [0.46 0 1] is made of +0.058 from spin–orbit coupling in second variation with smearing, +0.006 from removing the smearing and +0.008 from the dipolar fields between the atoms (without a sample's shape). Half the change in each element's spin–orbit energy is Fe −0.053, Ni +0.110. That splits what two elements cause together equally between them, and would add up to the first part if second order were exact.", "Orbital moments are means over a site's atoms, projected on orthogonalised (Löwdin) atomic orbitals, in second variation, and positive where parallel to the atom's spin.", "The dipolar part is summed over the spin density of the run without spin–orbit coupling. It leaves out each atom's field on itself, taking an atom to be all the points that lie nearest to it.", "In its projected form, r²SCAN sees the spin density only along the direction that is being tested, so a tilt of the spins away from that direction has no exchange field. Symmetry lets the spins cant when they lie along some of these directions. The projected form leaves out the energy of that canting, which can exceed the whole anisotropy, and reverse its sign.", "The finest k-mesh has 5,400 points. The directions' energies are summed on it by tetrahedra, which have no smearing but converge more slowly with the k-mesh. The density, the spin and orbital moments and the elements' shares have a Gaussian smearing of 0.1 eV. The PAW data and the cutoff, of 561 eV, are the defaults of the DFT code.", "The remaining notes are on the crystal's structure and ground state.", "The crystal's relaxation moved far from the starting structure.", "Another structure of this formula, one from Alexandria in space group Cmcm, lies 10 meV per atom below the crystal."]}, "run_times": {"this_property": ["r²SCAN single point (6 atoms, 675 k-points, spin-polarised): 34 s on 4 vCPUs (Intel Xeon).", "NumPy and SciPy, dipolar sum over the spin density: 2 s on 4 vCPUs (Intel Xeon).", "r²SCAN single point with force-theorem magnetic anisotropy, continued from the converged state (6 atoms, 675 k-points, 5,400-point k-mesh for the non-self-consistent bands, spin-polarised): 5.4 min on 4 vCPUs (Intel Xeon).", "Together these used 24 vCPU-minutes."]}}